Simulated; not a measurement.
{"formula": "TiTa3Nb3", "space_group": "P2_1/m", "property": "plasma frequency and Fermi velocity", "method": {"name": "r²SCAN", "program": "The DFT code and BoltzTraP2 26.3.1", "known_error": "In our tests on 28 metals, its plasma frequencies missed the measured ones by 13% in the median and were mostly too high, most of all in the magnets Fe and FeSn, at 1.7 and 2.6 times the measured."}, "caution": "Some of these results are doubtful; see the notes after them.", "structure": {"cell": {"a": 7.189, "b": 4.657, "c": 8.065, "beta": 111.96}, "sites": [["Ti", "2e", 0.2166, 0.25, 0.3217], ["Ta", "2e", 0.3611, 0.25, 0.0346], ["Ta", "2e", 0.5003, 0.25, 0.7447], ["Ta", "2e", 0.7845, 0.25, 0.1794], ["Nb", "2e", 0.0664, 0.25, 0.6099], ["Nb", "2e", 0.6414, 0.25, 0.4614], ["Nb", "2e", 0.931, 0.25, 0.8998]], "relaxed_in": "r²SCAN", "starting_structure": "a calculated one from the Alexandria database"}, "values": {"plasma_frequency_eV": null, "rms_fermi_velocity_1e5_m_per_s": null, "resistivity_times_mean_free_path_1e-16_ohm_m2": null}, "ground_state": {"method": "r²SCAN", "program": "dft", "energy_above_hull_meV_per_atom": 29, "magnetic_order": "none"}, "notes_on_the_results": {"notes": ["The sums over the Fermi surface are at 300 K, without spin–orbit coupling. The plasma frequency is Drude's, unscreened. All electrons are taken to have one mean free path λ, which isn't calculated. Correlations that make electrons heavier are left out. The figures below failed a check, so they are only a guide, and aren't given as values.", "The plasma frequency is 5.28 eV along a, 4.92 normal to the ab plane and 4.42 along b, with a root mean square of 4.89. The root-mean-square velocity is 3.34 × 10⁵ m/s. On their own k-mesh, these sums have 1.47 states per eV and atom at the Fermi level.", "The resistivity times λ is 7.18 × 10⁻¹⁶ Ω m² at 6° from a, 7.51 at 6° from the normal to the ab plane and 8.74 along b, with a harmonic mean of 7.76.", "These figures aren't quite converged: between the two densest k-meshes that were used, the lowest, the middle and the highest plasma frequency differ by 0.20, 0.12 and 0.16 eV, and their root mean square by 3%.", "These figures fail our check of the slopes at some points, where the interpolated ones are about 7% too shallow."]}, "run_times": {"this_property": ["r²SCAN single point with band energies, 29 runs (14 atoms, 200 k-points): from 17 s (bands at 241 k-points) to 58 s (bands at 959 k-points) on 16 vCPUs (AMD EPYC), summing to 20 min.", "BoltzTraP2, band interpolation and Boltzmann transport, 4 runs (14 atoms): from 4 s (15 bands, 93 irreducible k-points) to 17 s (16 bands, 1,695 irreducible k-points) on 4 vCPUs (AMD EPYC), summing to 32 s.", "BoltzTraP2, band interpolation and Boltzmann transport, 2 runs (14 atoms, 16 bands): 3.0 min (4,774 irreducible k-points) and 10 min (13,420 irreducible k-points) on 32 vCPUs (AMD EPYC).", "Together these used 13 vCPU-hours."]}}